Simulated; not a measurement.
{"formula": "CuZn2InSe4", "space_group": "I-42m", "property": "point defect", "of": {"defect": "Zn vacancy"}, "method": {"name": "HSE06 supercell at one k-point, with the atoms held where r²SCAN left them after a search in PBEsol, and corrected for its size", "program": "VASP 6.6.1, with our DFT code for the band gap and the permittivities, our DFT code for the step to the valence-band top, and pydefect 0.10.1 for the correction", "known_error": "This sort of defect wasn't checked systematically, but donors' levels deeper than 0.1 eV were 0.3 eV from measured ones on average, and anion vacancies' 0.5 eV. Any check of this hybrid's levels against measurement, here or in the notes, used r²SCAN's step from the supercell's highest filled level to the valence-band top. None was repeated with the hybrid's own step, which is used here. That step is calculated in our DFT code, and is taken to be the same in VASP."}, "notes": ["Charges from +2 to −2 were calculated, in a supercell of 48 atoms whose images lie 10.7 Å apart. There, at one mean-value k-point, away from Γ, VASP relaxed 20 defect structures with PBEsol, and then, with r²SCAN, the best at each charge that the defect held. A relaxation stops, often at its first step in the second functional, once it is predicted to gain under 4 meV more in the first or 8 meV in the second, and that gain is counted. One that runs out of steps may have up to 50 meV left. The size correction (after Kumagai and Oba) uses a static permittivity of 11.0 to 11.2 by axis.", "The remaining notes are on the crystal's structure and ground state.", "r²SCAN puts Cu's and Ag's filled d levels too high, so such a compound's gap is typically 0.6 to 1.1 eV too narrow, and can close."], "caution": "Some of these results are doubtful; see the notes after them.", "values": {"host_band_gap_eV": 1.43, "stable_charges": [0, -1, -2], "further_charges_may_be_stable": true, "transition_levels": [{"charges": "0/-1", "above_valence_band_eV": null, "below_conduction_band_eV": null}, {"charges": "-1/-2", "above_valence_band_eV": null, "below_conduction_band_eV": null}]}, "structure": {"cell": {"a": 5.735, "c": 11.497}, "sites": [["Cu", "2a", 0, 0, 0], ["Zn", "4d", 0, 0.5, 0.25], ["In", "2b", 0, 0, 0.5], ["Se", "8i", 0.2356, 0.2356, 0.1284]], "relaxed_in": "r²SCAN", "starting_structure": "a calculated one from the Materials Project"}, "ground_state": {"method": "r²SCAN", "program": "our DFT code", "energy_above_hull_meV_per_atom": 5, "magnetic_order": "none"}, "notes_on_the_results": {"notes": ["VASP then ran HSE06 on four of the defect's structures and on the perfect cell, with the atoms held. Those are the states that were stable in r²SCAN or might become so, and the hybrid hasn't tested any other charge. The valence-band top is the perfect cell's highest level, moved by HSE06's own step from its k-point to the true top, and the gap of 1.4 eV is HSE06's by our DFT code. The step from the perfect cell's highest filled level to the valence-band top is 0.30 eV, by two HSE06 runs in our DFT code on r²SCAN's structures: the perfect supercell at its one k-point, and the crystal's own cell on a k-mesh. Having only one k-point shifts that level, usually downwards through the exact exchange, and counting the step from it cancels that error.", "A carrier is widely spread in the hybrid. In so small a cell its exchange with itself and the size correction then make its level too deep, so that isn't settled. In our tests such acceptors came out 0.15 to 0.35 eV deeper than measured.", "As the Fermi level rises through the gap, the defect's charge goes from 0 to −1, then −2. (0/−1) isn't settled: at a charge of 0, a further hole may well be held like the one before it, but this method can't show by how much. It isn't known whether the defect can turn positive.", "At a charge of −2, its 4 nearest Se (at first 2.47 Å away) move about 0.1 Å inwards. At a charge of −1, with one unpaired electron and 57% of the atoms' spin on two Cu and three Se, its 4 nearest Se (at first 2.47 Å away) move about 0.1 Å inwards.", "At a charge of −1 a carrier has a wide orbital, which in so small a cell gains up to 0.12 eV too much by exchange with itself, so it may be bound that much less.", "At a charge of 0 at least one starting structure didn't settle, or rearranged the whole cell, and is left out. At a charge of 0 or above, the vacancy's holes can bond the anions around it in many ways. So further starting structures brought those anions together, or moved one towards the empty site. The most promising new structures, if any, were also relaxed in r²SCAN, and count where it finds them clearly lower. A still lower one isn't ruled out.", "These further numbers aren't settled. By HSE06's own states, at +2, 0, −1 and −2, (0/−1) lies 0.02 eV inside the valence band. The energy of so spread a hole depends on the cell. At its one k-point, the perfect crystal's highest filled level lies 0.30 eV below the valence-band top, and the hole gains up to 0.12 eV by exchange with itself.", "The study in r²SCAN has these doubts, which the hybrid hasn't tested. With the Fermi level at the valence-band top, Cu on Zn's site and a distant vacancy of Cu together cost 1.0 eV less, so there this vacancy may turn into such a pair.", "Separate calculations, on this crystal or similar ones, suggest that, at a charge of +1, 0, −1 or −2, the vacancy may have a lower structure than this search found, in which an atom of another element has left its own site for the empty one. So the values that this is estimated to change most aren't given, and others may be off by some tenths of an eV. The other values and notes are for the structures that were found, which may persist behind a barrier that wasn't calculated."]}, "run_times": {"this_property": ["Our DFT code, r²SCAN single point (8 atoms, 75 k-points): 10 s on 4 vCPUs (AMD EPYC).", "Our DFT code, HSE06 single point (8 atoms, 75 k-points): 33 s on 16 vCPUs (AMD EPYC).", "Our DFT code, r²SCAN single point with band energies (8 atoms, 5×5×5 k-mesh, bands at 4 k-points): 12 s on 4 vCPUs (AMD EPYC).", "Our DFT code, r²SCAN DFPT Γ-point phonons, permittivity and Born charges with their ground state (8 atoms, 200 k-points, further k-points of its own for the field's response): 70 s on 16 vCPUs (AMD EPYC).", "pydefect, finite-size charge corrections, 23 runs: 2 to 4 s each on 4 vCPUs, summing to 57 s.", "Our DFT code, HSE06 single point of the perfect supercell for the step to the valence-band top (48 atoms, 1 k-point): 12 s on 16 vCPUs (Intel Xeon).", "Our DFT code, HSE06 single point with band edges for the step to the valence-band top (8 atoms, 125 k-points): 14 s on 16 vCPUs (Intel Xeon).", "Its runs, timed or not, include those on the perfect crystal, and the semilocal search for the defect's structures."]}}